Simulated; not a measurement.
{"formula": "Ba2ZnMoO6", "space_group": "Fm-3m", "property": "point defect", "of": {"defect": "F on O's site"}, "method": {"name": "HSE06 supercell at one k-point, with the atoms held where r²SCAN left them after a search in PBEsol, and corrected for its size", "program": "VASP 6.6.1, with our DFT code for the band gap and the permittivities, and pydefect 0.10.1 for the correction", "known_error": "Twenty donors' levels were 0.13 eV from measured ones on average, but the eight deeper than 0.1 eV were 0.3 off and the worst 1.2."}, "notes": ["Charges from +1 to −1 were calculated, in a supercell of 60 atoms whose images lie 9.9 Å apart. There, at one mean-value k-point, away from Γ, VASP relaxed ten defect structures with PBEsol, and then, with r²SCAN, the best at each charge that the defect held. A relaxation stops, often at its first step in the second functional, once it is predicted to gain under 4 meV more in the first or 8 meV in the second, and that gain is counted. One that runs out of steps may have up to 50 meV left. The size correction (after Kumagai and Oba) uses a static permittivity of 39.", "Only the nearest neighbours are listed, so longer bonds may be left out.", "In such a compound of Mo, HSE06's gap may be too wide as well as too narrow, and the levels' depths err with it.", "The remaining notes are on the crystal's structure and ground state.", "The gap in r²SCAN is typically 20 to 30% too narrow, by our tests."], "caution": "Some of these results are doubtful; see the notes after them.", "structure": {"cell": {"a": 8.111}, "sites": [["Ba", "8c", 0.25, 0.25, 0.25], ["Zn", "4a", 0, 0, 0], ["Mo", "4b", 0.5, 0.5, 0.5], ["O", "24e", 0.2626, 0, 0]], "relaxed_in": "r²SCAN", "starting_structure": "a calculated one from the Materials Cloud three-dimensional crystals database, as copied in the data set Massive Atomic Diversity"}, "values": {"host_band_gap_eV": 3.62, "stable_charges": [1, 0], "further_charges_may_be_stable": true, "transition_levels": [{"charges": "+1/0", "above_valence_band_eV": null, "below_conduction_band_eV": null}]}, "ground_state": {"method": "r²SCAN", "program": "our DFT code", "energy_above_hull_meV_per_atom": 0, "magnetic_order": "none"}, "notes_on_the_results": {"notes": ["VASP then ran HSE06 on two of the defect's structures and on the perfect cell, with the atoms held. Those are the states that were stable in r²SCAN or might become so, and the hybrid hasn't tested any other charge. The valence-band top is the perfect cell's highest level, moved by r²SCAN's step from its k-point to the true top, and the gap of 3.6 eV is HSE06's by our DFT code.", "As the Fermi level rises through the gap, the defect's charge goes from +1 to 0. (+1/0) isn't settled: at a charge of 0, the study in r²SCAN, with self-interaction taken out, traps its electron, and the hybrid binds it less than that study does, and by under 0.6 eV if at all, on a structure from that study. It isn't known whether the defect can turn negative.", "Counting from the valence-band top, the study from r²SCAN's energies, in the same gap, has (+1/0) at 2.91 eV. That study's energy at a charge of 0 isn't plain r²SCAN's, whose self-interaction tends to spread a carrier. The trapped electron's energy is taken from its orbital, as calculated in the same structure without that carrier.", "At a charge of +1, it has 1 Zn at 2.17 Å, 1 Mo at 2.23 Å and 4 Ba at 2.87 Å, where O had 1 Mo at 1.93 Å, 1 Zn at 2.13 Å and 4 Ba at 2.87 Å.", "With self-interaction taken out, the study in r²SCAN traps an electron 0.71 eV from the conduction-band bottom, at a charge of 0. Methods can differ by half an eV or more on such a carrier, even on one structure.", "At a charge of −1 the extra electrons spread widely from each of the search's usual starting structures that settled in PBEsol, whose conduction band lies too low. A DX centre isn't ruled out.", "These further numbers aren't settled. A state at a charge of 0 isn't counted, since a carrier is bound less than in r²SCAN with its self-interaction taken out. If it is counted, then by HSE06's own states, at +1 and 0, (+1/0) lies 0.41 eV below the conduction-band bottom.", "No starting structure put a second electron into the first one's distortion, so a state with two may lie lower than any here, which would deepen its level or add one."]}, "run_times": {"this_property": ["Our DFT code, r²SCAN single point (10 atoms, 4×4×4 k-mesh): 4 s on 4 vCPUs (Intel Xeon 6975P-C).", "Our DFT code, HSE06 single point with band energies (10 atoms, 4×4×4 k-mesh, bands at 2 k-points): 24 s on 16 vCPUs (AMD EPYC).", "Our DFT code, r²SCAN single point with band energies (10 atoms, 5×5×5 k-mesh, bands at 4 k-points): 4 s on 4 vCPUs (AMD EPYC).", "Our DFT code, r²SCAN DFPT Γ-point phonons, permittivity and Born charges with their ground state (10 atoms, 5×5×5 k-mesh, further k-points of its own for the field's response): 19 s on 16 vCPUs (AMD EPYC).", "pydefect, finite-size charge corrections, 13 runs: 2 to 4 s each on 4 vCPUs, summing to 28 s.", "Its runs, timed or not, include those on the perfect crystal, and the semilocal search for the defect's structures."]}}